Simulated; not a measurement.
{"formula": "NbRh3Al2", "space_group": "P4/mmm", "property": "plasma frequency and Fermi velocity", "method": {"name": "r²SCAN", "program": "The DFT code and BoltzTraP2 26.3.1", "known_error": "In our tests on 28 metals, its plasma frequencies missed the measured ones by 13% in the median and were mostly too high, most of all in the magnets Fe and FeSn, at 1.7 and 2.6 times the measured."}, "notes": ["BoltzTraP2 interpolated the bands from 576 irreducible k-points. The sums over the Fermi surface are at 300 K, without spin–orbit coupling. The plasma frequency is Drude's, unscreened. All electrons are taken to have one mean free path λ, which isn't calculated. Correlations that make electrons heavier are left out."], "structure": {"cell": {"a": 2.902, "c": 9.98}, "sites": [["Nb", "1a", 0, 0, 0], ["Rh", "1d", 0.5, 0.5, 0.5], ["Rh", "2h", 0.5, 0.5, 0.1929], ["Al", "2g", 0, 0, 0.344]], "relaxed_in": "r²SCAN", "starting_structure": "a calculated one from the Open Quantum Materials Database"}, "values": {"plasma_frequency_eV": 5.4, "rms_fermi_velocity_1e5_m_per_s": 7.01, "resistivity_times_mean_free_path_1e-16_ohm_m2": 12.2, "lowest_plasma_frequency_eV": 5.09, "highest_plasma_frequency_eV": 5.54, "resistivity_times_mean_free_path_along_best_axis_1e-16_ohm_m2": 11.0, "resistivity_times_mean_free_path_along_worst_axis_1e-16_ohm_m2": 15.4}, "ground_state": {"method": "r²SCAN", "program": "dft", "energy_above_hull_meV_per_atom": 0, "magnetic_order": "none"}, "notes_on_the_results": {"notes": ["The plasma frequency is 5.54 eV in the ab plane and 5.09 along c, with a root mean square of 5.40. On their own k-mesh, these sums have 0.32 states per eV and atom at the Fermi level.", "The resistivity times λ is 11.0 × 10⁻¹⁶ Ω m² in the ab plane and 15.4 along c, with a harmonic mean of 12.2."]}, "run_times": {"this_property": ["r²SCAN single point with band energies, 4 runs (6 atoms, 512 k-points): from 10 s (bands at 98 k-points) to 15 s (bands at 320 k-points) on 4 vCPUs (AMD EPYC), summing to 52 s.", "r²SCAN single point with band energies (6 atoms, 512 k-points, bands at 576 k-points): 6 s on 16 vCPUs (AMD EPYC).", "BoltzTraP2, band interpolation and Boltzmann transport, 3 runs (6 atoms, 7 bands): from 14 s (98 irreducible k-points) to 16 s (243 irreducible k-points) on 4 vCPUs (AMD EPYC), summing to 44 s.", "Together these used 8.0 vCPU-minutes."]}}